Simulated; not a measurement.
{"formula": "Ni3Ge2", "space_group": "R-3m", "property": "Bader charges", "method": {"name": "r²SCAN, with Bader's analysis of the density", "program": "our DFT code", "known_error": "In our tests on over 100 crystals, our DFT code's and VASP's mean charges of an element differed by 0.01 e in the median, and by about 0.3 e at most, in perchlorates, where our DFT code's match a calculation with all the electrons."}, "notes": ["A Bader charge is not an oxidation state: in a salt it's usually smaller, and in an alloy it also counts how the atoms share the space.", "Our own script averages the atoms' charges, and gives any maximum of the density on a bond between two like atoms of a non-metal or metalloid to those atoms.", "Electrons between the atoms, as in an electride, count as an atom's unless the density has a maximum there."], "caution": "The crystal's structure or ground state is in some doubt; see the notes after the results.", "values": {"mean_charges_e": {"Ni": -0.12, "Ge": 0.19}, "mean_basin_volumes_Å3": {"Ni": 11.2, "Ge": 15.5}}, "structure": {"cell": {"a": 4.936, "c": 18.414}, "sites": [["Ni", "18h", 0.1642, 0.8358, 0.4379], ["Ge", "6c", 0, 0, 0.1205], ["Ge", "6c", 0, 0, 0.331]], "relaxed_in": "r²SCAN", "starting_structure": "a calculated one from the Open Quantum Materials Database"}, "ground_state": {"method": "r²SCAN", "program": "our DFT code", "energy_above_hull_meV_per_atom": 6, "magnetic_order": "none"}, "notes_on_the_results": {"notes": ["The remaining notes are on the crystal's structure and ground state.", "The crystal lies 6 meV per atom above another structure of this formula, one built by analogy with a form of Ni₃Sn₂, in space group Pnma."]}, "run_times": {"this_property": ["Our DFT code, r²SCAN single point with Bader charges (10 atoms, 700 k-points): 32 s on 4 vCPUs (AMD EPYC)."]}}